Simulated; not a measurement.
{"formula": "GdPuBr6", "space_group": "C2", "property": "Bader charges", "method": {"name": "r²SCAN+rVV10, with Bader's analysis of the density", "program": "our DFT code", "known_error": "In our tests on over 100 crystals, our DFT code's and VASP's mean charges of an element differed by 0.01 e in the median, and by about 0.3 e at most, in perchlorates, where our DFT code's match a calculation with all the electrons."}, "notes": ["A Bader charge is not an oxidation state: in a salt it's usually smaller, and in an alloy it also counts how the atoms share the space.", "Our own script averages the atoms' charges, and gives any maximum of the density on a bond between two like atoms of a non-metal or metalloid to those atoms.", "The values leave out spin–orbit coupling.", "The remaining notes are on the crystal's structure and ground state.", "A partly filled 5f shell has several states in r²SCAN, and a calculation can end in one that is up to 0.1 eV per atom above the lowest, with another gap and another ranking of the magnetic orders.", "r²SCAN puts the filled 5f levels of plutonium too high and the empty ones too low, so the real gap may be much wider than r²SCAN's, as it was by 1.5 to 2 eV in our tests of three dioxides.", "With spin–orbit coupling a gap in r²SCAN+rVV10 is usually too narrow, so it needn't be nearer the real one than the gap without.", "r²SCAN+rVV10 can choose the wrong magnetic order, or give one to a crystal that really has none."], "caution": "The crystal's structure or ground state is in some doubt; see the notes after the results.", "structure": {"cell": {"a": 7.292, "b": 12.52, "c": 6.753, "beta": 111.08}, "sites": [["Gd", "2a", 0, 0, 0], ["Pu", "2a", 0, 0.6673, 0], ["Br", "4c", 0.2346, 0.8355, 0.2556], ["Br", "4c", 0.24, 0.005, 0.7519], ["Br", "4c", 0.2476, 0.6583, 0.7491]], "relaxed_in": "r²SCAN+rVV10", "starting_structure": "a calculated one from the Open Quantum Materials Database"}, "values": {"mean_charges_e": {"Gd": 2.0, "Pu": 1.92, "Br": -0.65}, "mean_basin_volumes_Å3": {"Gd": 16.9, "Pu": 21.2, "Br": 40.6}}, "ground_state": {"method": "r²SCAN+rVV10", "program": "our DFT code", "energy_above_hull_meV_per_atom": 40, "magnetic_order": "ferrimagnetic", "kind_of_order_is_decided_in_this_method": false}, "notes_on_the_results": {"notes": ["The basins leave out 2% of the cell, where the density is under 0.001 electrons per bohr³.", "The remaining notes are on the crystal's structure and ground state.", "The ground state's moments on plutonium are the spins alone, without the orbital moments that spin–orbit coupling brings. The real moments on plutonium, and their order, may be quite different, or they may vanish.", "The magnetic order is undecided, since the lowest states are too close to rank with confidence."]}, "run_times": {"this_property": ["Our DFT code, r²SCAN+rVV10 single point with Bader charges (8 atoms, 160 k-points, spin-polarised): 49 s on 16 vCPUs (AMD EPYC)."]}}